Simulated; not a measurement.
{"formula": "Sr2CeNpN4", "space_group": "P2/m", "property": "Bader charges", "method": {"name": "r²SCAN, with Bader's analysis of the density", "program": "our DFT code", "known_error": "In our tests on over 100 crystals, our DFT code's and VASP's mean charges of an element differed by 0.01 e in the median, and by about 0.3 e at most, in perchlorates, where our DFT code's match a calculation with all the electrons."}, "notes": ["A Bader charge is not an oxidation state: in a salt it's usually smaller, and in an alloy it also counts how the atoms share the space.", "Our own script averages the atoms' charges, and gives any maximum of the density on a bond between two like atoms of a non-metal or metalloid to those atoms.", "The values leave out spin–orbit coupling.", "The remaining notes are on the crystal's structure and ground state.", "A partly filled 5f shell has several states in r²SCAN, and a calculation can end in one that is up to 0.1 eV per atom above the lowest, with another gap and another ranking of the magnetic orders.", "The ground state's moments on neptunium are the spins alone, without the orbital moments that spin–orbit coupling brings. The real moments on neptunium, and their order, may be quite different, or they may vanish.", "r²SCAN puts the filled 5f levels of neptunium too high and the empty ones too low, so the real gap may be much wider than r²SCAN's.", "The ground state's two gaps alone don't show whether spin–orbit coupling has inverted the bands.", "r²SCAN can choose the wrong magnetic order, or give one to a crystal that really has none."], "structure": {"cell": {"a": 6.266, "b": 3.621, "c": 6.325, "beta": 109.19}, "sites": [["Sr", "1a", 0, 0, 0], ["Sr", "1e", 0.5, 0.5, 0], ["Ce", "1f", 0, 0.5, 0.5], ["Np", "1g", 0.5, 0, 0.5], ["N", "2m", 0.2396, 0, 0.705], ["N", "2n", 0.2692, 0.5, 0.2952]], "relaxed_in": "r²SCAN", "starting_structure": "a calculated one from the Alexandria database"}, "values": {"mean_charges_e": {"Sr": 1.43, "Ce": 1.97, "Np": 2.09, "N": -1.73}, "mean_basin_volumes_Å3": {"Sr": 17.5, "Ce": 17.1, "Np": 17.7, "N": 16.4}}, "ground_state": {"method": "r²SCAN", "program": "our DFT code", "energy_above_hull_meV_per_atom": 0, "magnetic_order": "ferromagnetic"}, "run_times": {"this_property": ["Our DFT code, r²SCAN single point with Bader charges (8 atoms, 288 k-points, spin-polarised): 3.8 min on 16 vCPUs (Intel Xeon)."]}}